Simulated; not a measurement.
{"formula": "BaAgSb", "space_group": "P6_3/mmc", "property": "point defect", "of": {"defect": "interstitial H"}, "method": {"name": "r²SCAN+rVV10 supercell at one k-point, searched from several starting structures in PBEsol, corrected for its size, and set against HSE06's band edges", "program": "VASP 6.6.1, with our DFT code for the band edges and the permittivity, and pydefect 0.10.1 for the correction", "known_error": "Hydrogen's levels were 0.07 eV from measured ones on average in eight semiconductors; formation energies were 0.5 eV off for Schottky and Frenkel pairs, nearly all in halides, and a like calculation of neutral oxygen vacancies was 0.8 eV off."}, "notes": ["Charges from +1 to −1 were calculated, in a supercell of 48 atoms whose images lie 9.7 Å apart. There, at one mean-value k-point, away from Γ, VASP relaxed eleven defect structures with PBEsol, and then, with r²SCAN+rVV10, the best at each charge that the defect held. A relaxation stops, often at its first step in the second functional, once it is predicted to gain under 4 meV more in the first or 8 meV in the second, and that gain is counted. One that runs out of steps may have up to 50 meV left. The size correction (after Kumagai and Oba) uses a static permittivity of 19 to 20 by axis.", "H₂ is taken as no richer than at 1000 K and 1 bar, and all else is at 0 K.", "Only its likeliest places were calculated, so a lower one may have been missed. Only the nearest neighbours are listed, so longer bonds may be left out.", "The remaining notes are on the crystal's structure and ground state.", "With spin–orbit coupling a gap in r²SCAN+rVV10 is usually too narrow, so it needn't be nearer the real one than the gap without."], "caution": "The crystal's structure or ground state is in some doubt; see the notes after the results.", "values": {"host_band_gap_eV": 0.51, "stable_charges": [0, -1], "transition_levels": [{"charges": "0/-1", "above_valence_band_eV": 0.01, "below_conduction_band_eV": 0.5, "kind": "shallow acceptor"}], "formation_energy_with_fermi_level_at_valence_band_top_eV": {"+1": 1.62, "0": 0.99, "-1": 0.99}, "formation_energy_with_fermi_level_in_mid_gap_eV": 0.74, "growth_for_these_energies": {"favours_the_defect": "most", "chemical_potentials_from_elements_at_0_K_eV": {"H": -0.71}, "in_equilibrium_with": ["H₂ gas at 1000 K and 1 bar"]}}, "structure": {"cell": {"a": 4.843, "c": 9.202}, "sites": [["Ba", "2a", 0, 0, 0], ["Ag", "2c", "1/3", "2/3", 0.25], ["Sb", "2d", "1/3", "2/3", 0.75]], "relaxed_in": "r²SCAN+rVV10", "starting_structure": "a calculated one from the Materials Project"}, "ground_state": {"method": "r²SCAN+rVV10", "program": "our DFT code", "energy_above_hull_meV_per_atom": 0, "magnetic_order": "none"}, "notes_on_the_results": {"notes": ["Aligned by the mean electrostatic potential, HSE06's valence-band top lies 0.17 eV below r²SCAN+rVV10's, and its conduction-band bottom 0.16 eV above r²SCAN+rVV10's, whose gap is 0.18 eV with the supercell's settings. These values leave out spin–orbit coupling, which narrows the ground state's gap by 0.16 eV. Unless it is said below, a deep level stays put while those edges move, so its depth changes by that edge's shift.", "The level (0/−1) is shallow: no deeper state of its hole was found by a search that began in PBEsol, and a hydrogen-like model with a calculated band mass of 0.16 free-electron masses binds it by under 0.01 eV. No positive state was found to be stable in the gap (though the crossing (+1/−1) lies only 0.31 eV inside the valence band).", "At a charge of −1, it has 1 Ag at 1.85 Å and 3 Ba at 2.67 Å.", "At a charge of +1 it or the atoms near it can rearrange, but the best such structure that was found misses being stable by 0.63 eV where it comes nearest: it has 1 Sb at 1.78 Å.", "The remaining notes are on the crystal's structure and ground state.", "In r²SCAN+rVV10, a gap as narrow as this crystal's is often half the real one, or less."]}, "run_times": {"this_property": ["Our DFT code, r²SCAN single point, 2 runs (6 atoms): 6 s (75 k-points) and 8 s (256 k-points) on 4 vCPUs (AMD EPYC).", "Our DFT code, r²SCAN single point with band energies, 4 runs (6 atoms): from 5 s (144 k-points, bands at 4 k-points) to 11 s (196 k-points, bands at 84 k-points) on 4 vCPUs (AMD EPYC), summing to 30 s.", "Our DFT code, HSE06 single point (6 atoms, 108 k-points): 20 s on 16 vCPUs (AMD EPYC).", "Our DFT code, r²SCAN DFPT Γ-point phonons, permittivity and Born charges with their ground state (6 atoms, 196 k-points, 726-point k-mesh for the density and further k-points of its own for the field's response): 65 s on 16 vCPUs (AMD EPYC).", "pydefect, finite-size charge corrections, 11 runs: 2 to 3 s each on 4 vCPUs, summing to 27 s.", "Its runs, timed or not, include those on the perfect crystal, and any on an element, but not those behind its hull of competing phases."]}}